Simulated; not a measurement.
{"formula": "Pt4AgAu4", "space_group": "I4/mmm", "property": "Bader charges", "method": {"name": "r²SCAN, with Bader's analysis of the density", "program": "our DFT code", "known_error": "In our tests on over 100 crystals, our DFT code's and VASP's mean charges of an element differed by 0.01 e in the median, and by about 0.3 e at most, in perchlorates, where our DFT code's match a calculation with all the electrons."}, "notes": ["A Bader charge is not an oxidation state: in a salt it's usually smaller, and in an alloy it also counts how the atoms share the space.", "Our own script averages the atoms' charges, and gives any maximum of the density on a bond between two like atoms of a non-metal or metalloid to those atoms.", "Electrons between the atoms, as in an electride, count as an atom's unless the density has a maximum there.", "The values leave out spin–orbit coupling."], "structure": {"cell": {"a": 8.652, "c": 3.943}, "sites": [["Pt", "8i", 0.339, 0, 0], ["Ag", "2a", 0, 0, 0], ["Au", "8h", 0.333, 0.333, 0]], "relaxed_in": "r²SCAN", "starting_structure": "a calculated one from the Alexandria database"}, "values": {"mean_charges_e": {"Pt": -0.07, "Ag": 0.32, "Au": -0.01}, "mean_basin_volumes_Å3": {"Pt": 16.6, "Ag": 14.4, "Au": 16.8}}, "ground_state": {"method": "r²SCAN", "program": "our DFT code", "energy_above_hull_meV_per_atom": 43, "magnetic_order": "none"}, "run_times": {"this_property": ["Our DFT code, r²SCAN single point with Bader charges (9 atoms, 648 k-points): 35 s on 4 vCPUs (Intel Xeon)."]}}